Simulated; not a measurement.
{"formula": "Pd7Pt5", "space_group": "Cm", "property": "band gap", "method": {"name": "HSE06, without phonons or spin–orbit coupling", "program": "dft", "known_error": "In our tests HSE06 closed several narrow gaps, of up to 0.3 eV, and an optical one of 0.75 eV. A zero can also be false where the real crystal has a lower symmetry."}, "caution": "The crystal's structure or ground state is in some doubt; see the notes after the results.", "values": {"band_gap_eV": 0.0}, "structure": {"cell": {"a": 11.791, "b": 3.915, "c": 8.766, "beta": 116.65}, "sites": [["Pd", "2a", 0, 0, 0], ["Pd", "2a", 0.0828, 0, 0.7505], ["Pd", "2a", 0.1663, 0, 0.5013], ["Pd", "2a", 0.2498, 0, 0.2514], ["Pd", "2a", 0.4166, 0, 0.75], ["Pd", "2a", 0.5, 0, 0.5003], ["Pd", "2a", 0.8321, 0, 0.5006], ["Pt", "2a", 0.3332, 0, 0.0002], ["Pt", "2a", 0.5829, 0, 0.2501], ["Pt", "2a", 0.6665, 0, 0.0011], ["Pt", "2a", 0.7495, 0, 0.7513], ["Pt", "2a", 0.9162, 0, 0.2502]], "relaxed_in": "r²SCAN", "starting_structure": "a calculated one from the Alexandria database"}, "ground_state": {"method": "r²SCAN", "program": "dft", "energy_above_hull_meV_per_atom": 15, "band_gap_eV": 0.0, "band_gap_with_spin_orbit_eV": 0.0, "magnetic_order": "ferromagnetic"}, "notes_on_the_results": {"notes": ["Neither spin has a gap at the Fermi level in HSE06.", "The remaining notes are on the crystal's structure and ground state.", "DFT often gives a metal weak moments that the real one lacks, so this one's may not be real.", "The moments vanish in a run with spin–orbit coupling, so the magnetic order that is given may exist only without it."]}, "run_times": {"this_property": ["HSE06 single point with band energies (12 atoms, 108 k-points, bands at 13 k-points, spin-polarised): 2.9 min on 16 vCPUs (AMD EPYC).", "HSE06 single point (12 atoms, 108 k-points, spin-polarised): 2.2 min on 16 vCPUs (AMD EPYC).", "Together these used 81 vCPU-minutes."]}}